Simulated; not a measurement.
{"formula": "Li3BiS3", "space_group": "R-3", "property": "orbital make-up of the electronic states", "method": {"name": "r²SCAN, with Löwdin's projections of the states", "program": "our DFT code", "known_error": "In our tests on 61 crystals, our DFT code and VASP agreed within 0.05 eV on a centre and 1 point on a share nine times in ten, but another choice of orbitals often changes a share by 10 to 60% of itself, and typically moves a centre by 0.1 eV, or by 0.3 for an early metal's d and 0.7 for a metal's p."}, "notes": ["Our DFT code projects the states on free atoms' orbitals, made orthogonal by Löwdin's method, and our own script averages over energy, so counts and shares are approximate.", "A shell's centre is the mean energy of the middle 80% of its filled states, over all its element's atoms, and its marks are the means around their 10% and 90% points. Its count includes its share of the bonds, so a formally empty shell has one too.", "Energies are from the valence-band top, and states are counted down to −17 eV. A shell may have gaps between its marks, so its centre is a mean and needn't be a level. Weight in a distant band can pull a mark far out, and the centre too.", "The shares of the highest filled and the lowest empty state are means over any states that are degenerate with them. Those within 0.3 eV can differ, since a flatter band nearby can outweigh that state.", "The rest of the states lies in shells that aren't named, such as most elements' outer s, or in no orbital, as between the atoms. Most metals' empty p shells aren't projected on, so their neighbours' counts and shares take in part of that weight.", "These states are calculated without spin–orbit coupling, which would split Bi 6p.", "The remaining notes are on the crystal's structure and ground state.", "Without spin–orbit coupling, the gap in r²SCAN of a compound of Pb, Bi or Po can be far wider than the real one, as it is in PbTe and Bi₂Te₃.", "With spin–orbit coupling a gap in r²SCAN is usually too narrow, so it needn't be nearer the real one than the gap without."], "values": {"filled_shells": {"Bi 6s": {"electrons_per_atom": 1.9, "centre_eV": -9.65, "lower_mark_eV": -13.1, "upper_mark_eV": -2.3}, "Bi 6p": {"electrons_per_atom": 2.1, "centre_eV": null, "lower_mark_eV": null, "upper_mark_eV": -2.3}, "S 3p": {"electrons_per_atom": 5.1, "centre_eV": -1.81, "lower_mark_eV": -3.7, "upper_mark_eV": -0.6}}, "shares_within_0.3_eV_of_the_valence_band_top_percent": {"S 3p": 84, "Bi 6s": 12, "Bi 6p": 1, "the rest": 3}, "shares_within_0.3_eV_of_the_conduction_band_bottom_percent": {"Bi 6p": 55, "S 3p": 19, "the rest": 26}, "shares_of_the_highest_filled_state_percent": {"S 3p": 84, "Bi 6s": 14, "the rest": 2}, "shares_of_the_lowest_empty_state_percent": {"Bi 6p": 50, "S 3p": 18, "the rest": 32}}, "structure": {"cell": {"a": 7.091, "c": 19.706}, "sites": [["Li", "18f", 0.012, 0.3057, 0.1205], ["Bi", "6c", 0, 0, 0.3284], ["S", "18f", 0.0097, 0.3682, 0.913]], "relaxed_in": "r²SCAN", "starting_structure": "a calculated one from the Materials Project"}, "ground_state": {"method": "r²SCAN", "program": "our DFT code", "energy_above_hull_meV_per_atom": 31, "magnetic_order": "none"}, "notes_on_the_results": {"notes": ["Part of Bi 6p lies far down, among the s bands, which pull its lower mark down to −11.6 eV, and can pull its centre too, which comes out at −4.15 eV, so neither is given as a value."]}, "run_times": {"this_property": ["Our DFT code, r²SCAN single point with density of states (14 atoms, 5×5×5 k-mesh, 10×10×10 k-mesh for the density of states): 18 s on 16 vCPUs (Intel Xeon)."]}}